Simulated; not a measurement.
{"formula": "CuZn6Ga", "space_group": "P4/mmm", "property": "relaxed structure and formation energy", "method": {"name": "r²SCAN", "program": "dft", "known_error": "On alloys and other crystals with few anions or none in our tests, it missed measured formation enthalpies by 0.05 eV per atom and volumes by 1.5% on average. Its competing phases and elements may have used any of our builds. Put on one zero, their energies agreed within 0.13 meV per atom in nine of ten, but about one magnetic run in fifty ended in another state."}, "notes": ["A learned potential took the relaxation's first steps, and DFT finished it. No distortion of lower symmetry was looked for, except any that an order of spins or orbitals brings, so the crystal may be unstable against one.", "The hull is built from a list of measured and predicted phases of these elements, in the same method. Most of those were relaxed by a learned potential and then loosely by DFT, which in a few left the potential's cell as it was.", "In our tests the cohesive energies of 22 transition metals missed by 0.4 eV per atom on average, and a compound carries its elements' errors in proportion.", "The states at the Fermi level are averaged over about 0.1 eV.", "A label such as Zn1 counts that element's sites, in the structure's order.", "The formation energy is relative to fcc Cu, hcp Zn and α-Ga.", "Our list of phases has no other structure of this formula, so none was compared."], "caution": "Some of these results are doubtful; see the notes after them.", "values": {"formation_energy_eV_per_atom": 0.027, "energy_above_hull_meV_per_atom": 74, "cohesive_energy_eV_per_atom": 1.92, "band_gap_eV": 0.0, "states_at_fermi_level_per_eV_per_atom": 0.28, "unenhanced_sommerfeld_coefficient_mJ_per_K2_per_mol_of_atoms": 0.67, "density_g_per_cm3": 7.71, "volume_Å3_per_atom": 14.14, "magnetic_order": "none", "dimensions_of_bonding": 3, "is_polar": false, "nearest_neighbours_Å": {"Cu–Zn": 2.66, "Zn–Zn": 2.66, "Zn–Ga": 2.7}, "neighbours": {"Cu": "12 Zn (8 at 2.66 and 4 at 2.70 Å) [cuboctahedron]", "Zn1": "8 Zn at 2.66 Å and 4 Cu at 2.70 Å [cuboctahedron]", "Zn2": "4 Ga at 2.70 Å and 8 Zn at 2.79 Å [cuboctahedron]", "Zn3": "2 Cu at 2.66 Å, 8 Zn (2 at 2.66, 4 at 2.70 and 2 at 2.79 Å) and 2 Ga at 2.79 Å [cuboctahedron]", "Ga": "12 Zn (4 at 2.70 and 8 at 2.79 Å) [cuboctahedron]"}, "shortest_distances_of_other_pairs_Å": {"Cu–Cu": 3.82, "Ga–Ga": 3.82, "Cu–Ga": 3.87}, "lowest_mixture_of_other_formulas": [{"formula": "CuZn7", "space_group": "P-6m2", "share_of_atoms": 0.798, "formation_energy_eV_per_atom": -0.048, "structure_is_from": "Alexandria"}, {"formula": "Ga", "share_of_atoms": 0.125}, {"formula": "Cu17Zn35", "space_group": "P1", "share_of_atoms": 0.077, "formation_energy_eV_per_atom": -0.115, "structure_is_from": "the Materials Project"}], "energy_above_that_mixture_meV_per_atom": 74}, "structure": {"cell": {"a": 3.823, "c": 7.74}, "sites": [["Cu", "1a", 0, 0, 0], ["Zn", "1c", 0.5, 0.5, 0], ["Zn", "1d", 0.5, 0.5, 0.5], ["Zn", "4i", 0, 0.5, 0.2382], ["Ga", "1b", 0, 0, 0.5]], "relaxed_in": "r²SCAN", "before_relaxation": {"source": "a calculated one from the Alexandria database", "space_group": "P4/mmm", "cell": {"a": 3.912, "c": 7.831}, "sites": [["Cu", "1a", 0, 0, 0], ["Zn", "1c", 0.5, 0.5, 0], ["Zn", "1d", 0.5, 0.5, 0.5], ["Zn", "4i", 0, 0.5, 0.2369], ["Ga", "1b", 0, 0, 0.5]]}}, "notes_on_the_results": {"notes": ["In a separate calculation of its elastic constants at 0 K, a strain lowered the structure's energy, so it came out mechanically unstable. These values are for it undistorted.", "No lower state came from starting with parallel spins."]}, "run_times": {"relaxation_and_ground_state": ["The learned potential PET-MAD, first guess at the structure, which DFT may not use (8 atoms): 12 s on 4 vCPUs (Intel Xeon).", "r²SCAN single point, 5 runs (8 atoms): from 11 s (72 k-points, spin-polarised) to 27 s (810 k-points) on 4 vCPUs (Intel Xeon), summing to 85 s.", "r²SCAN relaxation (8 atoms, 384 k-points, 4 steps): 21 s on 4 vCPUs (Intel Xeon).", "r²SCAN relaxation (8 atoms, 810 k-points, 5 steps): 16 s on 16 vCPUs (Intel Xeon).", "r²SCAN single point with band energies (8 atoms, 384 k-points, bands at 175 k-points): 33 s on 4 vCPUs (Intel Xeon).", "Together these used 14 vCPU-minutes."]}}